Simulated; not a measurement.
{"formula": "As2SeS2", "space_group": "P2_1/c", "property": "point defect", "of": {"defect": "interstitial Se"}, "method": {"name": "r²SCAN+rVV10 supercell at one k-point, searched from several starting structures in PBEsol, corrected for its size, and set against HSE06's band edges", "program": "VASP 6.6.1, with our DFT code for the band edges and the permittivity, and pydefect 0.10.1 for the correction"}, "notes": ["Charges from +2 to −2 were calculated, in a supercell of 60 atoms whose images lie 9.5 Å apart. There, at one mean-value k-point, away from Γ, VASP relaxed 22 defect structures with PBEsol, and then, with r²SCAN+rVV10, the best at each charge that the defect held. A relaxation stops, often at its first step in the second functional, once it is predicted to gain under 4 meV more in the first or 8 meV in the second, and that gain is counted. One that runs out of steps may have up to 50 meV left. The size correction (after Kumagai and Oba) uses a static permittivity of 7.8 to 15.4 by axis.", "Each charge's spin was chosen at a k-point that splits degenerate levels, and in PBEsol unless another came close there, so a higher one may be the true one. Only its likeliest places were calculated, so a lower one may have been missed. Only the nearest neighbours are listed, so longer bonds may be left out.", "The remaining notes are on the crystal's structure and ground state.", "The gap in r²SCAN+rVV10 is typically 20 to 30% too narrow, by our tests."], "caution": "Some of these results are doubtful; see the notes after them.", "values": {"host_band_gap_eV": 1.79, "stable_charges": [2, 1, 0], "further_charges_may_be_stable": true, "transition_levels": [{"charges": "+2/+1", "above_valence_band_eV": null, "below_conduction_band_eV": null}, {"charges": "+1/0", "above_valence_band_eV": null, "below_conduction_band_eV": null}], "formation_energy_with_fermi_level_at_valence_band_top_eV": {"+2": 0.33, "+1": null, "0": 0.89, "-2": 4.69}, "formation_energy_with_fermi_level_in_mid_gap_eV": 0.89, "growth_for_these_energies": {"favours_the_defect": "most", "chemical_potentials_from_elements_at_0_K_eV": {"Se": 0.0}, "in_equilibrium_with": ["the phases into which the crystal would decompose, in its place", "elemental Se"]}, "opposite_growth": {"chemical_potentials_from_elements_at_0_K_eV": {"Se": -0.16}, "in_equilibrium_with": ["the phases into which the crystal would decompose, in its place", "solid As₂S₃ from the Materials Project", "solid As₂Se₂S from our own calculations", "solid As₄S₄ from the Materials Project"], "adds_to_formation_energy_eV": 0.16}, "unpaired_electrons": {"+2": 0, "+1": 1, "0": 0}}, "structure": {"cell": {"a": 4.483, "b": 9.459, "c": 11.922, "beta": 107.48}, "sites": [["As", "4e", 0.053, 0.1288, 0.2786], ["As", "4e", 0.288, 0.673, 0.9832], ["Se", "4e", 0.1803, 0.0825, 0.6633], ["S", "4e", 0.0603, 0.7044, 0.5987], ["S", "4e", 0.3688, 0.6313, 0.3831]], "relaxed_in": "r²SCAN+rVV10", "starting_structure": "a calculated one from the Materials Project"}, "ground_state": {"method": "r²SCAN+rVV10", "program": "our DFT code", "energy_above_hull_meV_per_atom": 20, "magnetic_order": "none"}, "notes_on_the_results": {"notes": ["Aligned by the mean electrostatic potential, HSE06's valence-band top lies 0.31 eV below r²SCAN+rVV10's, and its conduction-band bottom 0.25 eV above r²SCAN+rVV10's, whose gap is 1.23 eV with the supercell's settings. Unless it is said below, a deep level stays put while those edges move, so its depth changes by that edge's shift.", "No negative state was found to be stable in the gap (though the crossing (0/−2) lies only 0.11 eV inside the conduction band). It isn't clear whether one of its orbitals shifts with a band edge from r²SCAN to HSE06, which leaves its level (+2/+1) unsettled.", "At a charge of 0, it has 1 S at 2.17 Å and 1 As at 2.41 Å, and one S atom has moved 1.5 Å away from it. At a charge of +1, with one unpaired electron and 49% of the atoms' spin on one S and one Se, it has 1 S at 2.17 Å and 1 As at 2.45 Å, and one S atom has moved 1.5 Å away from it. At a charge of +2, it has 1 S at 2.29 Å and 1 As at 2.43 Å, and one S atom has moved 1.7 Å away from it.", "At a charge of −2 it or the atoms near it can rearrange, but the best such structure that was found misses being stable by 0.21 eV where it comes nearest: it has 2 S at 2.22 to 2.70 Å and 1 As at 2.60 Å, and one As atom has moved 1.0 Å away from it.", "These energies put the crystal 12 meV per atom above its competing phases of other formulas, which is within the functional's error, so it is taken as level with them, which narrows the chemical potentials' range or fixes them.", "At a charge of +1 the defect can capture an electron from the conduction-band bottom, which frees 1.50 eV. Its luminescence isn't settled, since its level (+1/0) turns on whether one of its orbitals moves with a band edge, which is in doubt, so these numbers are only for information. The atoms then move, by 3.3 amu^½ Å in mass-weighted distance, and give 0.27 eV to phonons, so the emission peaks at 1.23 eV. Of that relaxation, 0.04 eV is the correction for the cell's size, mostly for the ions' polarisation beyond it. The motion and its forces are only those within the cell. By the forces that set off that motion, the phonons' mean energy is 23 meV, and so the Huang–Rhys factor is 12. That makes the band 0.18 eV wide at half its height in the cold, and 0.29 eV at 300 K. The two states' parabolas cross 1.4 eV up, which is the classical barrier to capture without light. Any error in HSE06's gap passes into these energies.", "At a charge of −2 at least one starting structure didn't settle, or rearranged the whole cell, and is left out. Not every starting structure settled in the search for a distortion that traps a hole at a charge of −2, so a lower state at a charge of −1 may have been missed.", "These numbers aren't settled, and are only for information. With the Fermi level at the valence-band top, the formation energy came out at 0.60 eV at a charge of +1. Counted from the valence-band top, the runs put the level (+2/+1) at 0.27 eV and the level (+1/0) at 0.29 eV.", "The remaining notes are on the crystal's structure and ground state.", "The crystal's relaxation moved far from the starting structure.", "The crystal lies 20 meV per atom above another structure of this formula, one from our own calculations in space group P2_1/c too but with its atoms arranged differently."], "on_the_method": {"known_error": "This sort of defect wasn't checked systematically, but donors' levels deeper than 0.1 eV were 0.4 eV from measured ones on average, and anion vacancies' 0.6 eV; formation energies were 0.5 eV off for Schottky and Frenkel pairs, nearly all in halides, and a like calculation of neutral oxygen vacancies was 0.8 eV off."}}, "run_times": {"this_property": ["Our DFT code, r²SCAN single point (20 atoms, 20 k-points): 13 s on 4 vCPUs (AMD EPYC).", "Our DFT code, r²SCAN single point (20 atoms, 84 k-points): 14 s on 16 vCPUs (AMD EPYC).", "Our DFT code, r²SCAN single point with band energies, 2 runs (20 atoms, 20 k-points): 9 s (bands at 19 k-points) and 15 s (bands at 63 k-points) on 16 vCPUs (AMD EPYC).", "Our DFT code, HSE06 single point with band energies (20 atoms, 45 k-points, bands at 2 k-points): 3.9 min on 32 vCPUs (AMD EPYC).", "Our DFT code, r²SCAN single point with band energies (20 atoms, 48 k-points, bands at 4 k-points): 9 s on 16 vCPUs (AMD EPYC).", "Our DFT code, r²SCAN DFPT Γ-point phonons, permittivity and Born charges with their ground state (20 atoms, 48 k-points, further k-points of its own for the field's response): 2.5 min on 16 vCPUs (AMD EPYC).", "pydefect, finite-size charge corrections, 18 runs: 2 to 3 s each on 4 vCPUs (AMD EPYC), summing to 51 s.", "Its runs, timed or not, include those on the perfect crystal, and any on an element, but not those behind its hull of competing phases."]}}